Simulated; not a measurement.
{"formula": "MgP4", "space_group": "P2_1/c", "property": "point defect", "of": {"defect": "Se on P's site", "site": ["P", "4e", 0.2536, 0.206, 0.7536]}, "method": {"name": "HSE06 supercell at one k-point, with the atoms held where r²SCAN left them after a search in PBEsol, and corrected for its size", "program": "VASP 6.6.1, with our DFT code for the band gap and the permittivities, and pydefect 0.10.1 for the correction"}, "notes": ["Charges from +1 to −1 were calculated, in a supercell of 50 atoms whose images lie 9.8 Å apart. There, at one mean-value k-point, away from Γ, VASP relaxed twelve defect structures with PBEsol, and then, with r²SCAN, the best at each charge that the defect held. A relaxation stops, often at its first step in the second functional, once it is predicted to gain under 4 meV more in the first or 8 meV in the second, and that gain is counted. One that runs out of steps may have up to 50 meV left. The size correction (after Kumagai and Oba) uses a static permittivity of 10.6 to 13.1 by axis. Of two sites it is on the one that is lowest at a charge of +1, by 0.76 eV in PBEsol. Its other charges were started only there, and on another site its levels may differ.", "Only the nearest neighbours are listed, so longer bonds may be left out."], "structure": {"cell": {"a": 5.176, "b": 5.104, "c": 7.56, "beta": 98.76}, "sites": [["Mg", "2a", 0, 0, 0], ["P", "4e", 0.2536, 0.206, 0.7536], ["P", "4e", 0.3975, 0.6086, 0.0994]], "relaxed_in": "r²SCAN", "starting_structure": "a measured one from the Crystallography Open Database"}, "values": {"host_band_gap_eV": 1.2, "stable_charges": [1, 0], "transition_levels": [{"charges": "+1/0", "above_valence_band_eV": 1.14, "below_conduction_band_eV": 0.06}]}, "ground_state": {"method": "r²SCAN", "program": "our DFT code", "energy_above_hull_meV_per_atom": 0, "magnetic_order": "none"}, "notes_on_the_results": {"notes": ["VASP then ran HSE06 on three of the defect's structures and on the perfect cell, with the atoms held. Those are the states that were stable in r²SCAN or might become so, and the hybrid hasn't tested any other charge. The valence-band top is the perfect cell's highest level, moved by r²SCAN's step from its k-point to the true top, and the gap of 1.2 eV is HSE06's by our DFT code.", "As the Fermi level rises through the gap, the defect's charge goes from +1 to 0. (+1/0) lies 1.14 eV above the valence-band top and 0.06 eV below the conduction-band bottom. No negative state was found to be stable in the gap (though the crossing (0/−1) lies only 0.05 eV inside the conduction band).", "Counting from the valence-band top, the study from r²SCAN's energies, in the same gap, has (+1/0) at 1.06 eV.", "At a charge of +1, it has 2 P at 2.31 to 2.33 Å and 2 Mg at 2.73 to 2.77 Å, where P had 2 P at 2.18 Å and 2 Mg at 2.62 to 2.65 Å. At a charge of 0, with one unpaired electron and 75% of the atoms' spin on one P and one Se, it has 2 P at 2.28 to 2.67 Å and 2 Mg at 2.62 to 2.70 Å, where P had 2 P at 2.18 Å and 2 Mg at 2.62 to 2.65 Å.", "At a charge of −1 the extra electrons spread widely from each of the search's usual starting structures that settled in PBEsol, whose conduction band lies too low. So four distorted starting structures were relaxed again at a k-point where that band lies 0.14 eV higher. The lowest structure that kept those electrons localised was relaxed in r²SCAN at the usual k-point, and kept them there too.", "The remaining notes are on the crystal's structure and ground state.", "At its size, the gap in r²SCAN is typically 20 to 40% too narrow, by our tests, and can be under half the real one."], "on_the_method": {"known_error": "Twenty donors' levels were 0.13 eV from measured ones on average, but the eight deeper than 0.1 eV were 0.3 off and the worst 1.2."}}, "run_times": {"this_property": ["Our DFT code, r²SCAN single point (10 atoms, 48 k-points): 5 s on 4 vCPUs (Intel Xeon 6975P-C).", "Our DFT code, HSE06 single point with band energies (10 atoms, 90 k-points, bands at 1 k-point): 37 s on 16 vCPUs (Intel Xeon).", "Our DFT code, r²SCAN single point with band energies (10 atoms, 96 k-points, bands at 4 k-points): 9 s on 4 vCPUs (Intel Xeon).", "Our DFT code, r²SCAN DFPT Γ-point phonons, permittivity and Born charges with their ground state (10 atoms, 120 k-points, further k-points of its own for the field's response): 48 s on 16 vCPUs (AMD EPYC).", "pydefect, finite-size charge corrections, 14 runs: 2 to 3 s each on 4 vCPUs (AMD EPYC), summing to 34 s.", "Its runs, timed or not, include those on the perfect crystal, and the semilocal search for the defect's structures."]}}